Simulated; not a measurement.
{"film": "amorphous In–Ga–Zn oxide (In:Ga:Zn = 1:4:1)", "defect": "one H in an oxygen vacancy", "method": "Plane-wave PAW DFT in VASP 6.6.1, with the potentials In_d, Ga_d_GW, Zn, O and H, at 450 eV, in a periodic amorphous cell of about 72 metal atoms, made self-consistent at the one k-point (¼, ¼, ¼). Each run begins with a rough one in PBEsol, which in a charged cell gives a BRMIX warning, as it starts from neutral atoms. Every run is a single point at a structure that r²SCAN relaxed in our DFT code, in a cell that a learned potential had quenched. A defect's structure is a minimum from a search about one site. It needn't be the lowest there, nor its charge the stable one. The cell has one defect for about 100 O, and a uniform background cancels any charge. Its O are matched to the perfect film's by the least movement, which also names any vacant site, and a distance from the defect is from the nearest of that site and its H. r²SCAN and LAK are meta-GGAs, and HSE06 is a screened hybrid. A shift is a core electron's binding energy, as XPS sees it, less its element's mean in the perfect cell. An initial-state shift has no hole, and is that of the depth of r²SCAN's 1s level, for the metals too. A shift with the hole comes from the cost in total energy of taking an electron from one atom's O 1s, In 3d, Ga 2p or Zn 2p shell and out of the cell, while the valence electrons relax, without spin, and the atoms and the other core electrons are held. That cost less the 1s level's depth is set against its mean over eight O, or two atoms of that metal, drawn at random from the perfect cell, and the difference is added to the initial-state shift. A defect's cell is aligned with the perfect one on the levels of the half of the atoms that lie furthest from the defect. The atoms described are any hydroxyl's O, the nearest metal to any H on metal and, where electrons are trapped, the nearby metal or pair of metals whose spheres gain most s electrons in r²SCAN. Beside an H, those must also match the metals that hold the electrons in our DFT code. If that leaves no O or no metal, the most changed one is added, which is that within 4 Å whose 1s level the defect moves most, up or down. In, Ga and Zn count as bonded to O within 2.65, 2.35 and 2.5 Å, and to H within 2.45, 2.2 and 2.25, and H to O within 1.3.", "film's_making": "The film is modelled by 8 cubic, periodic and stoichiometric cells of 174 atoms, with no surface and no hydrogen of their own. A learned potential cooled each from a melt, at 10 K/ps from 1,900 to 700 K, at no pressure. r²SCAN relaxed the cells to zero pressure, though a cube keeps a shear stress of about 1 GPa, and aged them: it put a vacancy (neutral, and +2) or a proton at each O, or a hydride beside each metal atom, relaxed, undid that and relaxed again, and kept any form that was over 0.04 eV lower with no O–O or metal–metal bond. A wider search can still find lower ones. A sputtered or ALD film isn't made so, and its structure may differ.", "known_errors": "An initial-state shift can have the wrong sign beside a defect: in our first 450 or so defects, r²SCAN's hole added 0.4 to 1.0 eV at a hydroxyl, and took 0.3 to 1.0 eV from a metal with trapped electrons, 0.2 ± 0.1 from a hydride's metal and 0.1 ± 0.2 from an O beside a vacancy. Beside a charged defect that was alone, with no free carriers, the shifts would be roughly 0.2 eV higher for each positive charge and lower for each negative one, which can be 100% of them, and that isn't added. The few drawn atoms leave the zero of the shifts with a hole unsure by about 0.04 eV, or 8% of a shift of 0.5 eV. In five defects' cells, a cutoff of 600 eV or four k-points moved r²SCAN's shifts by at most 0.01 eV, or 2% of their mean size. Between gases, such shifts were within about 5% of those of PySCF with all electrons, though each metal had only two or three gases. No larger cell was tried, and no second code has repeated a film.", "lab_check": "Against hydroxyls' measured O 1s shifts in eight crystalline hydroxides and oxyhydroxides, r²SCAN's were 14% (0.16 eV) off on average, mostly too small, which passes our bar of 25%. LAK's and HSE06's were 12% off. In amorphous InGaZnO₄, ZnGa₂O₄ and ZnAl₂O₄, seven separations of O 1s from a metal's line, less the same in that metal's own oxide, were 92% (0.23 eV) off in r²SCAN, which misses that bar, though the sources themselves scatter by 0.1 to 0.3 eV. The shifts of metal–metal bonds in GaSe and InSe had the right sign and were 33% too small, but are too few for a test. No shift at a vacancy or a hydride was checked.", "series": "XPS shifts: single H atoms in oxygen vacancies in amorphous In–Ga–Zn oxide (In:Ga:Zn = 1:4:1)", "cell": {"name": "cell 3, site 129", "atoms_with_no_defect": "In12 Ga48 Zn12 O102", "side_Å": 12.95, "film's_density_g/cm³": 5.53}, "charge": "+1", "hydrogen_is": "H on metal", "metals_about_the_vacant_site_in_the_perfect_film": "InGa3", "atoms_within_4_Å_of_the_defect_or_described_below,_by_their_numbers_in_this_cell,_xyz_in_Å": "the vacant site: -0.22 0.32 -0.31; H 173: 0.00 0.00 0.00; Ga 36: 0.78 0.20 1.33; Ga 16: -1.33 -1.28 -1.13; O 116: -2.12 0.48 -1.49; O 75: 1.59 1.88 -0.93; Ga 59: -2.10 1.93 -0.39; In 2: 1.16 0.46 -2.44; O 88: -2.06 -1.44 0.57; O 117: -0.42 -0.86 -2.79; O 156: -0.02 -0.82 2.71; O 167: 2.24 -1.08 -1.36; O 172: -0.06 -2.76 -0.73; O 80: 2.62 0.40 1.26; O 155: -0.97 3.02 -1.37; O 86: -2.30 1.70 1.42; O 123: 0.69 1.71 2.42; Ga 31: 0.60 3.39 -0.45; Ga 29: -1.33 -2.00 2.20; Ga 14: -1.77 0.85 -3.32; Ga 39: 1.71 -2.85 -1.23; O 162: -0.17 1.64 -3.79; O 77: -0.23 3.81 1.14; Ga 27: -0.99 2.72 2.55; Ga 28: 3.36 1.88 -0.27; O 160: -2.66 -2.18 -2.08", "atoms": [{"line": "O 1s of atom 116", "is": "the most changed O within 4 Å", "neighbours_(and_how_many_O_each_metal_has)": "Ga at 1.82 Å (4 O), Ga at 1.90 Å (5 O), Ga at 1.96 Å (5 O)", "from_the_defect_Å": 2.24, "in_the_perfect_film": "Ga at 1.84 Å (5 O), Ga at 1.89 Å (5 O), Ga at 2.01 Å (6 O)", "moved_from_there_Å": 0.35, "initial-state_shift_in_r²SCAN_eV": 0.1, "of_which_the_change_from_the_perfect_film_eV": 0.6, "shift_with_the_hole_eV": {"r²SCAN": 0.17, "LAK": 0.18, "HSE06": 0.18}}, {"line": "Ga 2p of atom 36", "is": "the nearest metal to an H on metal", "neighbours": "O at 1.86, 1.87 and 1.90 Å; H at 1.55 Å; nearest metal Zn at 2.96 Å", "from_the_defect_Å": 1.55, "in_the_perfect_film": "O at 1.82, 1.86, 1.88 and 1.89 Å; nearest metal Zn at 2.99 Å", "moved_from_there_Å": 0.12, "initial-state_shift_in_r²SCAN_eV": 0.5, "of_which_the_change_from_the_perfect_film_eV": 0.14, "shift_with_the_hole_eV": {"r²SCAN": 0.35, "LAK": 0.38, "HSE06": 0.33}}], "other_atoms_within_4_Å": {"columns": "the atom (and its neighbours), its distance from the defect in Å, its initial-state shift in r²SCAN, and the change in that from the perfect film, in eV", "rows": ["Ga 16 (5 O and 1 H, was 6 O) 2.11 -0.11 0.43", "O 75 (InGa2) 2.47 0.34 0.29", "Ga 59 (4 O, was 5 O) 2.47 0.19 0.31", "In 2 (5 O, was 6 O) 2.54 0.36 0.30", "O 88 (Ga3) 2.58 0.21 0.23", "O 117 (In2Ga2) 2.76 -0.09 0.28", "O 156 (InGa2) 2.83 0.38 -0.10", "O 167 (InGa2) 2.84 0.11 0.12", "O 172 (Ga3) 2.85 0.07 0.17", "O 80 (Ga3Zn) 2.94 0.33 -0.03", "O 155 (Ga3) 2.99 -0.15 0.22", "O 86 (Ga3) 3.04 0.74 0.24", "O 123 (InGa2Zn) 3.05 0.15 0.04", "Ga 31 (4 O) 3.18 -0.01 0.10", "Ga 29 (4 O) 3.25 0.24 0.00", "Ga 14 (5 O) 3.43 0.38 0.30", "Ga 39 (4 O) 3.54 0.13 0.07", "O 162 (InGa2) 3.72 -0.27 0.27", "O 77 (Ga3) 3.78 -0.09 0.04", "Ga 27 (5 O) 3.82 -0.03 0.05", "Ga 28 (5 O) 3.86 -0.02 0.09", "O 160 (InGa2) 3.92 -0.33 0.29"]}, "initial-state_shifts_in_r²SCAN_of_the_cell's_101_O": {"mean_change_from_the_perfect_film_of_the_14_within_4_Å_eV": 0.19, "greatest_eV": {"here": 0.77, "at_the_same_sites_in_the_perfect_film": 0.74}, "number_over_+0.8_eV": {"here": 0, "at_the_same_sites_in_the_perfect_film": 0}}, "rough_addition_to_the_shifts_beside_the_defect_if_it_were_alone,_with_no_background_or_free_carriers,_as_a_point_charge_in_the_film's_calculated_static_permittivity_eV": 0.22, "mean_seconds_for_one_hole_on_16_vCPUs,_with_the_last_two_starting_from_r²SCAN's_orbitals": {"the start in PBEsol": 301, "r²SCAN": 478, "LAK": 481, "HSE06": 2801}, "run_times": ["r²SCAN ground state, with core levels and field gradients, in VASP, 2 runs (174 atoms): 761 to 1,027 s each on 16 vCPUs (AMD EPYC).", "single points with a core hole in r²SCAN, then LAK, then HSE06, in VASP, 2 runs (174 atoms): 3,942 to 4,183 s each on 16 vCPUs (AMD EPYC).", "LAK ground state, with core levels and field gradients, in VASP (174 atoms): 968 s on 16 vCPUs (AMD EPYC).", "HSE06 ground state, with core levels and field gradients, in VASP (174 atoms): 3,987 s on 16 vCPUs (Intel Xeon)."]}